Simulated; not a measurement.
{"formula": "Ba5Nb4O15", "space_group": "P-3m1", "property": "relaxed structure and ground state", "method": {"name": "rVV10", "program": "VASP 6.6.1", "in_general": "The crystal is relaxed with density functional theory in VASP, a plane-wave PAW code, using rVV10, a nonlocal van der Waals functional, with spin. DFT starts from a learned potential's guess (PET-MAD or PET-OMat) where that lies near the starting structure, and from the starting structure too where the guess goes far. A few collinear magnetic orders are tried wherever a moment survives, and the relaxation keeps the starting symmetry unless such an order lowers it. All this is at 0 K, for perfectly ordered crystals, without zero-point energy, spin–orbit coupling or a Hubbard U. VASP gives the energies, forces and stresses, and our own optimiser moves the atoms and the cell, with the stress corrected for the finite cutoff."}, "structure": {"cell": {"a": 5.86, "c": 11.895}, "sites": [["Ba", "1a", 0, 0, 0], ["Ba", "2d", "1/3", "2/3", 0.2095], ["Ba", "2d", "1/3", "2/3", 0.5706], ["Nb", "2c", 0, 0, 0.3178], ["Nb", "2d", "1/3", "2/3", 0.8947], ["O", "3e", 0.5, 0, 0], ["O", "6i", 0.1642, 0.8358, 0.3883], ["O", "6i", 0.1691, 0.8309, 0.8075]], "relaxed_in": "rVV10", "starting_structure": "a measured one from the Crystallography Open Database", "before_relaxation": {"space_group": "P-3m1", "cell": {"a": 5.795, "c": 11.788}, "sites": [["Ba", "1a", 0, 0, 0], ["Ba", "2d", "1/3", "2/3", 0.2086], ["Ba", "2d", "1/3", "2/3", 0.5728], ["Nb", "2c", 0, 0, 0.3187], ["Nb", "2d", "1/3", "2/3", 0.8959], ["O", "3e", 0.5, 0, 0], ["O", "6i", 0.163, 0.837, 0.3858], ["O", "6i", 0.1707, 0.8293, 0.8065]]}}, "values": {"volume_Å3_per_atom": 14.74, "density_g_per_cm3": 6.09, "formation_energy_eV_per_atom": -3.173, "band_gap_eV": 2.68, "least_direct_gap_eV": 2.71, "magnetic_order": "none"}, "measured": ["Measured at 298 K: a = 5.795 Å and c = 11.788 Å (Hojamberdiev et al., Dalton Transactions, 2016; COD 7039788). The relaxed volume is 3.2% larger. In the measured cell, the relaxed fractional coordinates put every atom within 0.04 Å of its measured place."], "notes_on_the_results": {"notes": ["Relaxed Ba₅Nb₄O₁₅: space group P-3m1, 24 atoms in the primitive cell, 14.74 Å³ per atom, 6.09 g/cm³", "Neighbours: Ba1 and Ba2 have 12 O at 2.73 to 3.01 Å [BaO₁₂ cuboctahedron]. Ba3 has 12 O (3 at 2.77, 6 at 2.97 and 3 at 3.27 Å) [BaO₁₂ anticuboctahedron]. Nb1 has 6 O (3 at 1.87 and 3 at 2.27 Å) [NbO₆ octahedron, uneven bonds, angles 82 to 101°]. Nb2 has 6 O (3 at 1.96 and 3 at 2.10 Å) [NbO₆ octahedron, angles 88 to 95°]. O1 has 2 Nb at 2.10 Å (180° apart) and 4 Ba (2 at 2.93 and 2 at 3.01 Å). O2 has 1 Nb at 1.87 Å and 4 Ba (1 at 2.73, 1 at 2.77 and 2 at 2.97 Å). O3 has 2 Nb at 1.96 and 2.27 Å (171° apart) and 4 Ba (1 at 2.86, 2 at 2.94 and 1 at 3.27 Å). The shortest Ba–Nb distance is 3.60 Å and Ba–Ba 3.78 Å.", "Formation energy: −3.173 eV per atom, from bcc Ba (space group Im-3m), bcc Nb (space group Im-3m) and O₂ molecules.", "Magnetism: no moments survive from a start with parallel spins.", "Band gap (rVV10): 2.68 eV, indirect, from A to Γ. At their nearest, the two edges' k-points lie 0.26 Å⁻¹ apart. The least direct gap is 2.71 eV, at Γ."]}, "run_times": {"this_calculation": ["VASP, rVV10 single point, 2 runs (24 atoms): 2.4 min (18 k-points, spin-polarised, light settings) and 3.7 min (75 k-points) on 32 vCPUs (AMD EPYC).", "The learned potential PET-OMat, finite-difference Hessian to precondition DFT's relaxation (24 atoms): 5 s on 4 vCPUs (AMD EPYC).", "VASP, rVV10 relaxation (24 atoms, 18 k-points, 4 steps): 5.3 min on 32 vCPUs (AMD EPYC).", "VASP, rVV10 single point with band energies (24 atoms, 36 k-points, bands at 71 k-points): 2.9 min on 32 vCPUs (AMD EPYC).", "Together these used 7.7 vCPU-hours."]}}